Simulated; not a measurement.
{"formula": "Cs2U3ReO12", "space_group": "R-3m", "property": "magnetic ground state among collinear orders", "method": {"name": "r²SCAN+U (U = 1 eV on uranium)", "program": "dft", "known_error": "On oxides and halides of Ce and uranium we have tested it on only two measured magnets, which are too few to give its error."}, "notes": ["The moments are spins alone, and a site's is that within a sphere whose radius is about 0.4 of its atom's shortest bond.", "A label such as O2 counts that element's sites, in the structure's order.", "The values with spin–orbit coupling rest on a further run, with no atom moved and the spins started along c. All the others leave it out. A small change in an actinide's spin doesn't show that the coupling matters little.", "The moments on uranium are the spins alone, without the orbital moment, which opposes the spin and is usually as large or larger. The real moments on uranium, and their order, may be quite different, or they may vanish.", "In our tests on UO₂, CeO₂ and CeF₃, the gap in r²SCAN+U was about 1 to 3 eV too narrow (against the measured gaps in Chen and Kaltsoyannis, J. Phys. Chem. C 126, 11426, 2022; Lukens et al., Chemical Science, 2023; and Itoh et al., Journal of Luminescence, 2009).", "With spin–orbit coupling a gap in r²SCAN+U is usually too narrow, so it needn't be nearer the real one than the gap without."], "caution": "Some of these results are doubtful; see the notes after them.", "structure": {"cell": {"a": 7.87, "c": 18.891}, "sites": [["Cs", "6c", 0, 0, 0.3766], ["U", "9d", 0.5, 0, 0.5], ["Re", "3a", 0, 0, 0], ["O", "18h", 0.1127, 0.8873, 0.9439], ["O", "18h", 0.1281, 0.8719, 0.1928]], "relaxed_in": "r²SCAN+U (U = 1 eV on uranium)", "starting_structure": "a calculated one from the Alexandria database"}, "values": {"magnetic_order": "antiferromagnetic", "kind_of_order_is_decided_in_this_method": false, "net_moment_μB_per_formula_unit": 0.0, "site_moments_μB": {"U": [0.9, -0.9], "O2": [0.05, -0.05, 0.0]}, "with_spin_orbit": {"sizes_of_spin_moments_μB": {"U": 0.83}}, "without_it_on_the_same_k_points": {"sizes_of_spin_moments_μB": {"U": 0.9}}, "list_of_orders": [{"order": "the ground state's order (spins opposed in 2/3 of the U–U pairs at 3.93 Å, 1/3 at 6.69 Å and 2/3 at 6.82 Å)", "energy_meV_per_magnetic_atom": -5.5}, {"order": "spins opposed in 2/3 of the U–U pairs at 3.93 Å, 1/3 at 6.69 Å and 1/3 at 6.82 Å", "energy_meV_per_magnetic_atom": -5.4}, {"order": "spins opposed in 2/3 of the U–U pairs at 3.93 Å, 2/3 at 6.69 Å and 1/3 at 6.82 Å", "energy_meV_per_magnetic_atom": -5.4}, {"order": "spins opposed in 2/3 of the U–U pairs at 3.93 Å, 2/3 at 6.69 Å and 2/3 at 6.82 Å", "energy_meV_per_magnetic_atom": -5.3}, {"order": "parallel spins", "energy_meV_per_magnetic_atom": 0}]}, "ground_state": {"method": "r²SCAN+U", "program": "dft", "energy_above_hull_meV_per_atom": 40}, "notes_on_the_results": {"notes": ["By their coarse meshes of k-points, the list's energies can be several meV off.", "The magnetic order is undecided, since the lowest states are too close to rank with confidence. One of them has a net moment of 1.0 μB per formula unit, and the values are for another. Spins are opposed in 2/3 of the U–U pairs at 3.93 Å.", "This is the lowest state found from seven collinear starts. The list's distances and energies, per U, are from rougher runs with fewer k-points, on the structure relaxed from parallel spins. With the full k-points, and relaxed only where that promised a gain, this state lies 5.6 meV per U below parallel spins. Relaxing this order promised next to no gain, so its structure is the one to which the parallel start relaxed. The gap depends on the order: in r²SCAN+U and on the same k-points, another state, with a net moment of 1.0 μB per formula unit, has a gap that is 0.05 eV narrower. The list leaves out further states, from −0.2 up.", "The electrons with a U may settle in several states, and this is the lowest that a search found in this cell.", "The ground state's band edges weren't searched for again with spin–orbit coupling, so its gap with that may be too wide."]}}